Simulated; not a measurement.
{"formula": "NaCl", "space_group": "Fm-3m", "property": "the band gap in LAK, TASK, mTASK or HLE17, semilocal stand-ins for a hybrid", "method": {"name": "a meta-GGA made for gaps, starting from the crystal as relaxed in r²SCAN", "program": "VASP 6.6.1", "settings": {"functional": "LAK"}, "run_in": "LAK", "in_general": "Each meta-GGA is self-consistent on the ground state's structure and magnetic order, without spin–orbit coupling. In our tests against measured gaps, mean errors for s–p semiconductors and wide-gap insulators were: TASK +0.1 and −0.5 eV, mTASK +0.4 and +0.5, LAK −0.2 and −2.4, HLE17 −0.3 and −1.7, and r²SCAN −0.6 and −2.5. All were low for oxides with empty d shells, and TASK averaged −0.7 in oxides and fluorides. VASP gives the levels, and our own scripts find the band edges. Any check in GPAW calls Libxc through a wrapper of our own for LAK and HLE17, and makes some of its PAW files afresh."}, "values": {"band_gap_in_LAK_in_eV": 6.08, "excess_of_the_least_direct_gap_over_the_band_gap_in_LAK_in_eV": 0}, "structure": {"cell": {"a": 5.606}, "sites": [["Na", "4a", 0, 0, 0], ["Cl", "4b", 0.5, 0.5, 0.5]], "relaxed_in": "r²SCAN", "starting_structure": "a measured one from the Crystallography Open Database"}, "notes_on_the_results": {"notes": ["Band gap in LAK, by VASP, on the structure that r²SCAN gave: 6.08 eV, direct, at Γ.", "Band gap in r²SCAN itself, by our DFT code in the ground state: 5.97 eV, direct, at Γ."]}, "run_times": {"this_calculation": ["VASP, LAK ground state and band-edge search (2 atoms, 6×6×6 k-mesh): 14 s on 16 vCPUs (Intel Xeon)."]}}